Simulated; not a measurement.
{"series": "Ions by the loss of X from Ge(OH)2X2, in the gas", "what_changes": "the ligand X", "about": "These values are gathered from the members' own records, and the series may have further members that aren't given here. A pair of members is compared in the methods that have both. The methods disagree on it if two put it in opposite orders, each by more than any stated margin, and it's otherwise too close to tell if one is within that margin. Signs are counted likewise. A percentage is null where the mean size is within the margin. Agreement between methods doesn't show that they're right.", "quantities": [{"quantity": "the threshold at 0 K of dissociative attachment, with the electron on what is lost, in eV", "methods_and_checks": ["A threshold is the least energy that an electron has to bring for the parts at rest, with no barrier or resonance calculated, and a negative one means that the step gives out energy. Single points in PySCF, in a triple-zeta basis with diffuse functions (quadruple zeta for CCSD(T)), on ωB97X-D3(BJ) structures, with a shared spin–orbit shift and, unless the value is vertical, zero-point energy. A member may never have been made. Each ion has the lowest form that any start reached. Other isomers weren't searched for, and may lie lower. Thresholds of attachment aren't checked against measurements."], "members": [{"member": "e⁻ + GeH2(OH)2 → GeH(OH)2 + H⁻ (X = H)", "ωB97M-V": 2.7, "PBE0-D3(BJ)": 2.77, "r²SCAN-D4": 2.66, "B2GP-PLYP-D3(BJ)": 2.94, "CCSD(T)": 2.85}, {"member": "e⁻ + GeMe2(OH)2 → GeMe(OH)2 + CH3⁻ (X = Me)", "ωB97M-V": 3.36, "PBE0-D3(BJ)": 3.39, "r²SCAN-D4": 3.25, "B2GP-PLYP-D3(BJ)": 3.44, "CCSD(T)": 3.44}, {"member": "e⁻ + GeF2(OH)2 → GeF(OH)2 + F⁻ (X = F)", "ωB97M-V": 2.02, "PBE0-D3(BJ)": 2.0, "r²SCAN-D4": 1.99, "B2GP-PLYP-D3(BJ)": 2.06, "CCSD(T)": 2.21}, {"member": "e⁻ + GeCl2(OH)2 → GeCl(OH)2 + Cl⁻ (X = Cl)", "ωB97M-V": 0.38, "PBE0-D3(BJ)": 0.4, "r²SCAN-D4": 0.31, "B2GP-PLYP-D3(BJ)": 0.45, "CCSD(T)": 0.52}], "agreement": {"margin": 0.05, "all methods": {"on_each_member's_sign": {"agree": 4, "disagree": 0}, "on_each_pair's_order": {"agree": 6, "disagree": 0}}, "PBE0-D3(BJ) against ωB97M-V": {"on_each_member's_sign": {"agree": 4, "disagree": 0}, "on_each_pair's_order": {"agree": 6, "disagree": 0}, "mean_difference": 0.025, "mean_absolute_difference_as_percent_of_the_mean_size": 1.7, "mean_absolute_difference_in_changes_between_members_as_percent_of_their_mean_size": 2.9}, "r²SCAN-D4 against ωB97M-V": {"on_each_member's_sign": {"agree": 4, "disagree": 0}, "on_each_pair's_order": {"agree": 6, "disagree": 0}, "mean_difference": -0.0625, "mean_absolute_difference_as_percent_of_the_mean_size": 3.0, "mean_absolute_difference_in_changes_between_members_as_percent_of_their_mean_size": 2.8}, "B2GP-PLYP-D3(BJ) against ωB97M-V": {"on_each_member's_sign": {"agree": 4, "disagree": 0}, "on_each_pair's_order": {"agree": 6, "disagree": 0}, "mean_difference": 0.107, "mean_absolute_difference_as_percent_of_the_mean_size": 5.1, "mean_absolute_difference_in_changes_between_members_as_percent_of_their_mean_size": 6.3}, "CCSD(T) against ωB97M-V": {"on_each_member's_sign": {"agree": 4, "disagree": 0}, "on_each_pair's_order": {"agree": 6, "disagree": 0}, "mean_difference": 0.14, "mean_absolute_difference_as_percent_of_the_mean_size": 6.6, "mean_absolute_difference_in_changes_between_members_as_percent_of_their_mean_size": 3.5}}}, {"quantity": "the threshold at 0 K of dissociative ionisation, in eV", "methods_and_checks": ["A threshold is the least energy that an electron has to bring for the parts at rest, with no barrier or resonance calculated, and a negative one means that the step gives out energy. Single points in PySCF, in a triple-zeta basis with diffuse functions (quadruple zeta for CCSD(T)), on ωB97X-D3(BJ) structures, with a shared spin–orbit shift and, unless the value is vertical, zero-point energy. A member may never have been made. Each ion has the lowest form that any start reached. Other isomers weren't searched for, and may lie lower. The check that follows covers only the members that are marked as within it. On 16 measured thresholds of dissociative ionisation (of halomethanes, three hydrides and three carbonyls), ωB97M-V is off by a mean of 0.25 eV (2.1%), which passes the limit of 3% that was set beforehand, as do its trends."], "members": [{"member": "e⁻ + GeH2(OH)2 → GeH(OH)2⁺ + H + 2 e⁻ (X = H)", "ωB97M-V": 10.91, "PBE0-D3(BJ)": 10.85, "r²SCAN-D4": 10.91, "B2GP-PLYP-D3(BJ)": 10.86, "CCSD(T)": 10.99}, {"member": "e⁻ + GeMe2(OH)2 → GeMe(OH)2⁺ + CH3 + 2 e⁻ (X = Me)", "ωB97M-V": 10.33, "PBE0-D3(BJ)": 10.26, "r²SCAN-D4": 10.15, "B2GP-PLYP-D3(BJ)": 10.28, "CCSD(T)": 10.4}, {"member": "e⁻ + GeF2(OH)2 → GeF(OH)2⁺ + F + 2 e⁻ (X = F)", "ωB97M-V": 13.78, "PBE0-D3(BJ)": 13.67, "r²SCAN-D4": 13.8, "B2GP-PLYP-D3(BJ)": 13.79, "CCSD(T)": 13.9}, {"member": "e⁻ + GeCl2(OH)2 → GeCl(OH)2⁺ + Cl + 2 e⁻ (X = Cl)", "ωB97M-V": 11.95, "PBE0-D3(BJ)": 11.94, "r²SCAN-D4": 11.99, "B2GP-PLYP-D3(BJ)": 11.9, "CCSD(T)": 11.97}], "agreement": {"margin": 0.05, "all methods": {"on_each_member's_sign": {"agree": 4, "disagree": 0}, "on_each_pair's_order": {"agree": 6, "disagree": 0}}, "PBE0-D3(BJ) against ωB97M-V": {"on_each_member's_sign": {"agree": 4, "disagree": 0}, "on_each_pair's_order": {"agree": 6, "disagree": 0}, "mean_difference": -0.0625, "mean_absolute_difference_as_percent_of_the_mean_size": 0.5, "mean_absolute_difference_in_changes_between_members_as_percent_of_their_mean_size": 2.7}, "r²SCAN-D4 against ωB97M-V": {"on_each_member's_sign": {"agree": 4, "disagree": 0}, "on_each_pair's_order": {"agree": 6, "disagree": 0}, "mean_difference": -0.03, "mean_absolute_difference_as_percent_of_the_mean_size": 0.5, "mean_absolute_difference_in_changes_between_members_as_percent_of_their_mean_size": 6.0}, "B2GP-PLYP-D3(BJ) against ωB97M-V": {"on_each_member's_sign": {"agree": 4, "disagree": 0}, "on_each_pair's_order": {"agree": 6, "disagree": 0}, "mean_difference": -0.035, "mean_absolute_difference_as_percent_of_the_mean_size": 0.3, "mean_absolute_difference_in_changes_between_members_as_percent_of_their_mean_size": 1.6}, "CCSD(T) against ωB97M-V": {"on_each_member's_sign": {"agree": 4, "disagree": 0}, "on_each_pair's_order": {"agree": 6, "disagree": 0}, "mean_difference": 0.0725, "mean_absolute_difference_as_percent_of_the_mean_size": 0.6, "mean_absolute_difference_in_changes_between_members_as_percent_of_their_mean_size": 2.7}}}, {"quantity": "the threshold at 0 K of dissociative attachment, with the electron on what remains, in eV", "methods_and_checks": ["A threshold is the least energy that an electron has to bring for the parts at rest, with no barrier or resonance calculated, and a negative one means that the step gives out energy. Single points in PySCF, in a triple-zeta basis with diffuse functions (quadruple zeta for CCSD(T)), on ωB97X-D3(BJ) structures, with a shared spin–orbit shift and, unless the value is vertical, zero-point energy. A member may never have been made. Each ion has the lowest form that any start reached. Other isomers weren't searched for, and may lie lower. Thresholds of attachment aren't checked against measurements."], "members": [{"member": "e⁻ + GeH2(OH)2 → GeH(OH)2⁻ + H (X = H)", "ωB97M-V": 1.51, "PBE0-D3(BJ)": 1.53, "r²SCAN-D4": 1.54, "B2GP-PLYP-D3(BJ)": 1.58, "CCSD(T)": 1.63}, {"member": "e⁻ + GeMe2(OH)2 → GeMe(OH)2⁻ + CH3 (X = Me)", "ωB97M-V": 1.53, "PBE0-D3(BJ)": 1.59, "r²SCAN-D4": 1.4, "B2GP-PLYP-D3(BJ)": 1.58, "CCSD(T)": 1.6}, {"member": "e⁻ + GeF2(OH)2 → GeF(OH)2⁻ + F (X = F)", "ωB97M-V": 2.42, "PBE0-D3(BJ)": 2.46, "r²SCAN-D4": 2.56, "B2GP-PLYP-D3(BJ)": 2.56, "CCSD(T)": 2.65}, {"member": "e⁻ + GeCl2(OH)2 → GeCl(OH)2⁻ + Cl (X = Cl)", "ωB97M-V": 0.84, "PBE0-D3(BJ)": 0.97, "r²SCAN-D4": 0.97, "B2GP-PLYP-D3(BJ)": 0.92, "CCSD(T)": 0.95}], "agreement": {"margin": 0.05, "all methods": {"on_each_member's_sign": {"agree": 4, "disagree": 0}, "on_each_pair's_order": {"agree": 5, "disagree": 1}}, "PBE0-D3(BJ) against ωB97M-V": {"on_each_member's_sign": {"agree": 4, "disagree": 0}, "on_each_pair's_order": {"agree": 5, "disagree": 0, "too_close_to_tell": 1}, "mean_difference": 0.0625, "mean_absolute_difference_as_percent_of_the_mean_size": 4.0, "mean_absolute_difference_in_changes_between_members_as_percent_of_their_mean_size": 7.4}, "r²SCAN-D4 against ωB97M-V": {"on_each_member's_sign": {"agree": 4, "disagree": 0}, "on_each_pair's_order": {"agree": 5, "disagree": 0, "too_close_to_tell": 1}, "mean_difference": 0.0425, "mean_absolute_difference_as_percent_of_the_mean_size": 6.8, "mean_absolute_difference_in_changes_between_members_as_percent_of_their_mean_size": 19.1}, "B2GP-PLYP-D3(BJ) against ωB97M-V": {"on_each_member's_sign": {"agree": 4, "disagree": 0}, "on_each_pair's_order": {"agree": 5, "disagree": 0, "too_close_to_tell": 1}, "mean_difference": 0.085, "mean_absolute_difference_as_percent_of_the_mean_size": 5.4, "mean_absolute_difference_in_changes_between_members_as_percent_of_their_mean_size": 5.9}, "CCSD(T) against ωB97M-V": {"on_each_member's_sign": {"agree": 4, "disagree": 0}, "on_each_pair's_order": {"agree": 5, "disagree": 0, "too_close_to_tell": 1}, "mean_difference": 0.132, "mean_absolute_difference_as_percent_of_the_mean_size": 8.4, "mean_absolute_difference_in_changes_between_members_as_percent_of_their_mean_size": 10.3}}}]}